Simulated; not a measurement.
{"formula": "LaSc2P3", "space_group": "P-3m1", "property": "Bader charges", "method": {"name": "r²SCAN, with Bader's analysis of the density", "program": "our DFT code", "known_error": "In our tests on over 100 crystals, our DFT code's and VASP's mean charges of an element differed by 0.01 e in the median, and by about 0.3 e at most, in perchlorates, where our DFT code's match a calculation with all the electrons."}, "notes": ["A Bader charge is not an oxidation state: in a salt it's usually smaller, and in an alloy it also counts how the atoms share the space.", "Our own script averages the atoms' charges, and gives any maximum of the density on a bond between two like atoms of a non-metal or metalloid to those atoms.", "Electrons between the atoms, as in an electride, count as an atom's unless the density has a maximum there."], "values": {"mean_charges_e": {"La": 1.64, "Sc": 1.73, "P": -1.7}, "mean_basin_volumes_Å3": {"La": 21.1, "Sc": 11.0, "P": 28.9}}, "structure": {"cell": {"a": 3.944, "c": 9.639}, "sites": [["La", "1a", 0, 0, 0], ["Sc", "2d", "1/3", "2/3", 0.3465], ["P", "1b", 0, 0, 0.5], ["P", "2d", "1/3", "2/3", 0.8063]], "relaxed_in": "r²SCAN", "starting_structure": "a calculated one from the Open Quantum Materials Database"}, "ground_state": {"method": "r²SCAN", "program": "our DFT code", "energy_above_hull_meV_per_atom": 69, "magnetic_order": "none"}, "run_times": {"this_property": ["Our DFT code, r²SCAN single point with Bader charges (6 atoms, 845 k-points): 16 s on 4 vCPUs (Intel Xeon)."]}}